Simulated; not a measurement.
{"formula": "Li3LaSb2", "space_group": "P-3m1", "property": "refractive index and optical absorption", "method": {"name": "r²SCAN by independent particles, moved to HSE06's gap, without excitons, local fields, phonons or spin–orbit coupling", "program": "dft", "known_error": "In our tests on 54 crystals with direct gaps over 1.2 eV, it missed the refractive index measured below the gap by 3% on average, while Abbe numbers were about a quarter too high, and absorption near the edge was often only half the measured."}, "notes": ["r²SCAN misplaces the f levels of La, so the transitions from or to them are unreliable.", "The remaining notes are on the crystal's structure and ground state.", "With spin–orbit coupling a gap in r²SCAN is usually too narrow, so it needn't be nearer the real one than the gap without."], "caution": "Some of these results are doubtful; see the notes after them.", "structure": {"cell": {"a": 4.639, "c": 7.482}, "sites": [["Li", "1a", 0, 0, 0], ["Li", "2d", "1/3", "2/3", 0.1412], ["La", "1b", 0, 0, 0.5], ["Sb", "2d", "1/3", "2/3", 0.7586]], "relaxed_in": "r²SCAN", "starting_structure": "a calculated one from the Materials Project"}, "values": {"refractive_index_at_long_wavelengths": 3.55, "electronic_permittivity": 12.6, "refractive_index_at_589_nm": 3.9, "refractive_index_at_589_nm_by_polarisation": {"across c": 4.13, "along c": 3.37}, "birefringence_at_long_wavelengths": 0.04, "birefringence_at_589_nm": 0.76, "abbe_number": null, "onset_of_direct_absorption_at_1_per_μm_eV": 1.15, "onset_above_band_gap_eV": 0.71, "onset_of_direct_absorption_at_10_per_μm_eV": 1.39, "direct_absorption_at_589_nm_per_μm": 35, "efficiency_of_an_ideal_solar_cell_0.5_μm_thick_by_direct_absorption_percent": 6.8}, "ground_state": {"method": "r²SCAN", "program": "dft", "energy_above_hull_meV_per_atom": 0, "magnetic_order": "none"}, "notes_on_the_results": {"notes": ["Every transition is moved up by 0.12 eV, which makes the least direct gap 1.14 eV, as in HSE06. The band gap in HSE06 is 0.44 eV, and without phonons nothing is absorbed between the two.", "The transition across r²SCAN's least direct gap, at L, is allowed: its Kane energy 2|p|²/m is 1.77 eV, as a mean over polarisations (0.91 across c and 3.5 along c).", "The polarisations' onsets lie close together: their spread, from where one reaches 1 per μm to where all do, is 0.03 eV.", "Up to 8 eV, the mean ε₂, smoothed by 0.1 eV, has peaks of 13 at 2.2 eV and 13 at 4.0 eV.", "Light of 589 nm lies above the direct gap, so the index there is the real part of a complex one, which we haven't tested and which can change fast with the wavelength. The mean index doesn't rise from 656 nm to 486, where it is 4.04 and 3.33, so it has no Abbe number.", "Sunlight (AM1.5G) offers 66.8 mA/cm² above the band gap of 0.44 eV, of which a film 500 nm thick on a mirror, with no reflection at its front, absorbs 42.1 by direct transitions. With only the radiative loss of a perfect absorber with that gap, a film's efficiency would be 6.8%. With so indirect a gap a real film also absorbs with a phonon's help, as silicon does, and could be far more efficient.", "Spin–orbit coupling, which is left out, narrows the least direct gap by 0.15 eV, and may move the onsets by as much. A solar cell's efficiency could be far from this one.", "The onsets share the error of HSE06's gap. In our tests on 27 semiconductors to which it gave under 1 eV, HSE06 missed the measured gap by 0.2 eV on average.", "The remaining notes are on the crystal's structure and ground state.", "In r²SCAN, a gap as narrow as this crystal's is often half the real one, or less."]}, "run_times": {"this_property": ["HSE06 single point (6 atoms, 144 k-points): 6 s on 16 vCPUs (AMD EPYC).", "r²SCAN single point with independent-particle optics (6 atoms, 288 k-points, 64 bands, k·p interpolation between the k-points): 21 s on 4 vCPUs (Intel Xeon).", "r²SCAN single point with independent-particle optics (6 atoms, 288 k-points, 1 k-point for the optics, 22 empty bands): 8 s on 4 vCPUs (Intel Xeon).", "Together these used 3.5 vCPU-minutes."]}}